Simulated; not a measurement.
{"formula": "Pu4C2Cl5", "space_group": "Immm", "property": "relaxed structure and formation energy", "method": {"name": "r²SCAN", "program": "dft", "known_error": "On compounds of Pa to Cm in our tests, with or without rVV10, it missed over 50 measured formation enthalpies by 0.07 to 0.08 eV per atom and 147 volumes by 2.2% on average."}, "notes": ["A learned potential took the relaxation's first steps, and DFT finished it. No distortion of lower symmetry was looked for, except any that an order of spins or orbitals brings, so the crystal may be unstable against one.", "The values with spin–orbit coupling rest on a further run, with no atom moved and the spins started along c. All the others leave it out. With Pa to Cm we haven't tested the coupling's effect on the formation energy against measurement, and it can differ much between functionals and between programs.", "The hull is built from a list of measured and predicted phases of these elements, in the same method. Most of those were relaxed by a learned potential and then loosely by DFT, which in a few left the potential's cell as it was.", "In our tests the cohesive energies of Th to Cm missed by up to 1 eV per atom.", "The density takes Pu's mass number as 244.", "The states at the Fermi level are averaged over about 0.1 eV.", "A label such as Pu1 counts that element's sites, in the structure's order.", "Our list of phases has no other structure of this formula, so none was compared.", "A partly filled 5f shell has several states in r²SCAN, and a calculation can end in one that is up to 0.1 eV per atom above the lowest, with another gap and another ranking of the magnetic orders. In our tests, r²SCAN's volumes for metals with moments on plutonium ran from 6% too small to 10% too large.", "The moments on plutonium are the spins alone, without the orbital moment, which opposes the spin and is usually as large or larger. The real moments on plutonium, and their order, may be quite different, and in many such metals they vanish. With five 5f electrons plutonium's real moment is about 1 μB at most, and with six it is zero, so a larger spin here doesn't mean a larger real moment.", "Plutonium has no stable isotope, so this crystal is radioactive.", "DFT can miss strong correlation in the 5f bands of plutonium, so the real states at the Fermi level may be quite different.", "Without a U, r²SCAN can turn an insulating oxide or halide with moments into a metal.", "r²SCAN can give a metal moments that are too large, or that the real one lacks, and can choose the wrong order."], "caution": "Some of these results are doubtful; see the notes after them.", "structure": {"cell": {"a": 3.732, "b": 7.827, "c": 16.933}, "sites": [["Pu", "4g", 0, 0.2899, 0], ["Pu", "4i", 0, 0, 0.3231], ["C", "4i", 0, 0, 0.4584], ["Cl", "2b", 0, 0.5, 0.5], ["Cl", "8l", 0, 0.2237, 0.1665]], "relaxed_in": "r²SCAN", "before_relaxation": {"source": "a calculated one from the Alexandria database", "space_group": "Immm", "cell": {"a": 3.784, "b": 7.641, "c": 17.038}, "sites": [["Pu", "4g", 0, 0.2937, 0], ["Pu", "4i", 0, 0, 0.326], ["C", "4i", 0, 0, 0.4576], ["Cl", "2b", 0, 0.5, 0.5], ["Cl", "8l", 0, 0.2277, 0.1659]]}}, "values": {"formation_energy_eV_per_atom": -1.731, "energy_above_hull_meV_per_atom": 0, "cohesive_energy_eV_per_atom": 4.88, "band_gap_eV": 0.0, "states_at_fermi_level_per_eV_per_atom": 0.47, "unenhanced_sommerfeld_coefficient_mJ_per_K2_per_mol_of_atoms": 1.1, "density_g_per_cm3": 7.91, "volume_Å3_per_atom": 22.48, "magnetic_order": "ferrimagnetic", "kind_of_order_is_decided_in_this_method": true, "net_moment_μB_per_formula_unit": 10.9, "formation_energy_with_spin_orbit_eV_per_atom": -1.678, "band_gap_with_spin_orbit_eV": 0.0, "states_at_fermi_level_with_spin_orbit_per_eV_per_atom": null, "dimensions_of_bonding": 3, "is_polar": false, "nearest_neighbours_Å": {"C–C": 1.41, "Pu–C": 2.29, "Pu–Cl": 2.86}, "neighbours": {"Pu1": "4 C at 2.59 Å, 4 Cl (2 at 2.87 and 2 at 2.94 Å) and 1 Pu at 3.29 Å", "Pu2": "1 C at 2.29 Å and 6 Cl (4 at 2.86 and 2 at 3.18 Å)", "C": "1 C at 1.41 Å and 5 Pu (1 at 2.29 and 4 at 2.59 Å)", "Cl1": "4 Pu at 2.94 Å", "Cl2": "4 Pu (2 at 2.86, 1 at 2.87 and 1 at 3.18 Å)"}, "lowest_mixture_of_other_formulas": null, "energy_above_that_mixture_meV_per_atom": null}, "notes_on_the_results": {"notes": ["Through its 4 C and 4 Cl, Pu1 shares faces with 3 Pu, edges with 7 Pu, and corners with 4 Pu. Through its 1 C and 6 Cl, Pu2 shares edges with 10 Pu, and corners with 2 Pu.", "The formation energy is relative to distorted δ-Pu (not its usual form, antiferromagnetic in r²SCAN, unlike the real metal), graphite and Cl₂ molecules.", "The relaxed crystal is itself among the listed phases, one from Alexandria.", "In its magnetic order, a distortion shifts atoms by up to 0.05 Å, which is averaged out in the structure that is given.", "No value is given for the states at the Fermi level with spin–orbit coupling, since the states vary too steeply with energy there for an average to describe them."]}, "run_times": {"relaxation_and_ground_state": ["The learned potential PET-OMat, first guess at the structure, which DFT may not use (11 atoms): 9 s on 4 vCPUs (AMD EPYC).", "r²SCAN single point, 13 runs (11 atoms, spin-polarised): from 48 s (40 k-points) to 5.4 min (80 k-points, light settings) on 4 vCPUs (Intel Xeon), summing to 36 min.", "r²SCAN single point, 22 runs (spin-polarised): from 49 s (22 atoms, 64 k-points, light settings) to 24 min (22 atoms, 240 k-points) on 16 vCPUs, summing to 96 min.", "r²SCAN relaxation, 8 runs (spin-polarised): from 2.1 min (11 atoms, 160 k-points, 8 steps) to 26 min (22 atoms, 240 k-points, 6 steps) on 16 vCPUs, summing to 71 min.", "r²SCAN relaxation (11 atoms, 160 k-points, spin-polarised, 8 steps): 40 s on one H100 GPU.", "r²SCAN single point with band energies (11 atoms, 480 k-points, bands at 176 k-points, spin-polarised): 5.4 min on 16 vCPUs (Intel Xeon).", "r²SCAN single point with density of states (11 atoms, 80 k-points, 640-point k-mesh for the density of states, spin-polarised): 2.5 min on 16 vCPUs (Intel Xeon).", "r²SCAN+SOC single point with density of states (11 atoms, 80 k-points, 640-point k-mesh for the density of states): 12 min on 16 vCPUs (Intel Xeon).", "Together these used 52 vCPU-hours and 40 s of an H100."]}}